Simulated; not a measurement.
{"material": "LaH₂ on 6H-SiC(0001)", "family": "contacts to silicon carbide", "design": {"semiconductor": "6H-SiC", "face": "(0001)", "contact": "LaH2"}, "name": "LaH₂ on 6H-SiC(0001)", "semiconductor": "6H-SiC", "semiconductor_face": "(0001)", "contact": "LaH2", "contact_structure": "relaxed from COD 1538926", "contact_space_group": "Fm-3m", "spin": "none, so any magnetic order is left out", "terminating_element": null, "segregated_element": null, "method": "Periodic cells of alternating semiconductor and contact, each with two interfaces and its own orientation of the contact, which takes the strain. The learned potential PET-MAD chose each cell's endings and arrangement. Our DFT code then relaxed all but the semiconductor's middle in r²SCAN (PAW, 480 eV). A barrier joins r²SCAN's Fermi level to the bulk's HSE06 band edges through the electrostatic potential in that middle, with spin–orbit coupling in the valence edge. It is the named face's, and the interface energy is the mean of that face's and the opposite one's. The interface energy is against the bulk semiconductor and the strained contact, whose strain energy is the learned potential's, at the chemical potentials given, which are in the middle of any range that is left free, and against the pure element for any added atoms. That with no reservoir has each cell at the potentials that favour it least, of those that the two crystals allow. A relaxation has settled once its forces are under 0.12 eV/Å and the next step promises under 0.03 eV, or once they are under 0.35 eV/Å and two steps have gained under 0.03 eV.", "check_against_measurements": {"summary": "This method failed its comparison with measurements on such contacts. Against 8 published barriers of cleanly laid or reacted contacts on bare 6H-SiC, it was 0.39 eV off (root mean square), and 0.18 eV too high on average. Seven more, on oxygen-covered 3C-SiC, were 0.71 eV too low. Over all 15, the difference between two contacts was 0.51 eV off, which is worse than the 0.41 eV of predicting none, and had the right sign in only 12 of 23 pairs that differ by 0.2 eV or more. Most compounds, and interface energies, are unchecked. The calculated gaps are 0.11 to 0.14 eV under the measured ones in Hara's thesis (Kyoto University). So these values are this method's, and aren't known to be a real contact's.", "properties": {}}, "notes": ["with one cell, the barrier is that of the arrangement found, and another search could give a different one", "on this polar face the barrier is rough, as the potential's slope in the semiconductor's middle is followed in a straight line to the face", "every interface is clean and at 0 K; the search lets the outer 3 to 4 Å of each crystal mix, which for a reactive metal can take up most or all of the contact, as that may be only 11 Å thick", "the search is short and can miss the lowest arrangement, and the barriers have no image lowering or band bending", "the k-mesh is shifted to leave out the zone's centre, so states at a band's very edge aren't sampled; a negative barrier means that the Fermi level lies in the band, and its size is rough", "VASP supplied the band edges' small steps from the k-mesh to the true extrema, and the spin–orbit shift", "the search could add or remove outer atoms, so the element that meets the contact needn't be the one that usually ends this face"], "electron_barrier_eV": 0.45, "hole_barrier_eV": 2.46, "hse06_band_gap_eV": 2.91, "interface_energy_J_per_m2": 1.39, "interface_energy_with_no_reservoir_J_per_m2": 1.78, "values_are": "means over the cells", "cells_without_a_result": 0, "barrier_standard_error_eV": 0.27, "barrier_standard_error_is": "from the 0.27 eV by which such a contact's cells usually scatter", "chemical_potentials_against_the_elements_eV": {"Si": -0.36, "C": -0.36, "La": -1.11, "H": -0.56}, "cells": [{"contact_face": "(111)", "contact_strains_percent": [1.6, 1.6], "area_angstrom2": 57.4, "formula": "C63H37La16Si63", "electron_barrier_eV": 0.45, "hole_barrier_eV": 2.46, "interface_energy_J_per_m2": 1.39, "rough_electron_barrier_at_the_opposite_face_eV": 2.18, "k_mesh": [4, 4, 1], "largest_force_eV_per_angstrom": 0.136, "relaxation_settled": true, "thickest_mixed_layer_angstrom": 0.0, "contact_atoms": 53, "contact_atoms_over_3.6_angstrom_from_the_semiconductors": 34, "structure_from_the_learned_potential": {"lattice_angstrom": [[-1.538, 7.993, 0.0], [-6.153, -5.329, 0.0], [-2.975, -0.934, 35.352]], "species": ["H", "H", "H", "H", "H", "H", "H", "H", "H", "H", "H", "H", "La", "La", "La", "La", "C", "C", "C", "C", "C", "C", "C", "Si", "Si", "Si", "Si", "Si", "Si", "Si", "C", "C", "C", "C", "C", "C", "C", "Si", "Si", "Si", "Si", "Si", "Si", "Si", "C", "C", "C", "C", "C", "C", "C", "Si", "Si", "Si", "Si", "Si", "Si", "Si", "C", "C", "C", "C", "C", "C", "C", "Si", "Si", "Si", "Si", "Si", "Si", "Si", "C", "C", "C", "C", "C", "C", "C", "Si", "Si", "Si", "Si", "Si", "Si", "Si", "C", "C", "C", "C", "C", "C", "C", "Si", "Si", "Si", "Si", "Si", "Si", "Si", "C", "C", "C", "C", "C", "C", "C", "Si", "Si", "Si", "Si", "Si", "Si", "Si", "C", "C", "C", "C", "C", "C", "C", "Si", "Si", "Si", "Si", "Si", "Si", "Si", "C", "C", "C", "C", "C", "C", "C", "Si", "Si", "Si", "Si", "Si", "Si", "Si", "H", "H", "H", "H", "La", "La", "La", "La", "H", "H", "H", "H", "H", "H", "H", "H", "H", "La", "La", "La", "La", "H", "H", "H", "H", "H", "H", "H", "H", "H", "H", "H", "H", "La", "La", "La", "La"], "cartesian_positions_angstrom": [[-1.224, 0.624, -19.735], [-1.572, 4.557, -15.072], [-3.813, -2.234, -14.96], [-4.616, 1.687, -14.912], [-0.867, 0.361, -14.903], [-5.545, -0.949, -14.009], [-2.509, 2.653, -13.995], [-6.096, 3.573, -13.923], [-6.756, 1.175, -13.352], [-3.006, -0.122, -13.327], [-3.786, 4.502, -13.233], [-6.389, -2.916, -13.157], [-1.441, 4.408, -12.539], [-4.197, -2.241, -12.442], [-4.432, 2.16, -12.41], [-0.544, 0.139, -12.4], [-6.153, 3.552, -10.55], [-1.582, 6.205, -10.434], [-3.047, 3.519, -10.43], [-6.143, -1.734, -10.42], [-4.607, 0.9, -10.351], [-3.092, -1.771, -10.334], [-1.536, 0.875, -10.336], [-6.19, 1.764, -9.823], [-4.588, 4.419, -9.821], [-6.144, -3.515, -9.817], [-4.626, -0.848, -9.75], [-3.036, 1.765, -9.744], [-1.571, -0.921, -9.743], [-1.546, 4.441, -9.716], [-6.164, 1.786, -7.898], [-4.62, 4.426, -7.896], [-6.14, -3.552, -7.894], [-4.62, -0.883, -7.847], [-3.074, 1.778, -7.846], [-1.54, -0.894, -7.844], [-1.541, 4.44, -7.842], [-4.622, 2.662, -7.255], [-4.611, -2.667, -7.256], [-6.154, -5.326, -7.254], [-6.154, 0.013, -7.241], [-1.528, 2.656, -7.239], [-3.091, 5.322, -7.238], [-3.078, -0.0, -7.228], [-4.615, -2.667, -5.35], [-6.156, 0.005, -5.342], [-3.078, -0.0, -5.333], [-4.619, 2.663, -5.349], [0.0, 0.002, -5.348], [-1.535, 2.663, -5.341], [-3.083, 5.325, -5.341], [-6.151, -3.553, -4.725], [-1.539, 4.441, -4.725], [-4.617, -0.89, -4.726], [-6.155, 1.779, -4.724], [-1.538, -0.889, -4.726], [-3.078, 1.777, -4.726], [-4.619, 4.438, -4.725], [-6.153, -3.553, -2.831], [-1.538, 4.441, -2.831], [-4.615, -0.888, -2.831], [-6.153, 1.776, -2.831], [-1.538, -0.888, -2.831], [-3.077, 1.776, -2.831], [-4.615, 4.441, -2.831], [-1.538, 0.888, -2.204], [-3.077, 3.553, -2.204], [-6.153, -1.776, -2.204], [-1.538, 6.217, -2.204], [-3.077, -1.776, -2.204], [-4.615, 0.888, -2.204], [-6.153, 3.553, -2.204], [-1.538, 0.888, -0.317], [-3.077, 3.553, -0.317], [-6.153, -1.776, -0.317], [-1.538, 6.217, -0.317], [-3.077, -1.776, -0.317], [-4.615, 0.888, -0.317], [-6.153, 3.553, -0.317], [-4.615, -2.664, 0.314], [-6.153, 0.0, 0.314], [-3.077, 0.0, 0.314], [-4.615, 2.664, 0.314], [0.0, 0.0, 0.314], [-1.538, 2.664, 0.314], [-3.077, 5.329, 0.314], [-4.615, -2.664, 2.206], [-6.153, 0.0, 2.206], [-3.077, 0.0, 2.206], [-4.615, 2.664, 2.206], [0.0, 0.0, 2.206], [-1.538, 2.664, 2.206], [-3.077, 5.329, 2.206], [-1.538, 0.888, 2.831], [-3.077, 3.553, 2.831], [-6.153, -1.776, 2.831], [-1.538, 6.217, 2.831], [-3.077, -1.776, 2.831], [-4.615, 0.888, 2.831], [-6.153, 3.553, 2.831], [-1.544, 0.889, 4.728], [-3.074, 3.552, 4.726], [-6.151, -1.776, 4.724], [-1.536, 6.218, 4.731], [-3.076, -1.778, 4.728], [-4.612, 0.894, 4.727], [-6.156, 3.555, 4.728], [-6.162, -3.552, 5.34], [-1.534, 4.437, 5.342], [-4.613, -0.881, 5.337], [-6.148, 1.78, 5.345], [-1.54, -0.888, 5.341], [-3.077, 1.782, 5.355], [-4.612, 4.434, 5.339], [-4.616, -0.872, 7.237], [-4.606, 4.429, 7.242], [-1.531, 4.433, 7.242], [-6.167, -3.554, 7.243], [-6.144, 1.781, 7.248], [-1.543, -0.886, 7.245], [-3.078, 1.786, 7.274], [-4.614, -2.661, 7.788], [-3.058, 5.323, 7.835], [-7.683, 2.653, 7.841], [-6.167, 0.012, 7.863], [-3.08, 0.014, 7.864], [-1.546, 2.671, 7.901], [-4.617, 2.657, 7.908], [-4.616, -2.663, 9.672], [-3.045, 5.329, 9.734], [-7.685, 2.645, 9.751], [-6.173, 0.019, 9.758], [-3.094, 0.011, 9.81], [-1.541, 2.659, 9.851], [-4.616, 2.674, 9.874], [-6.122, -3.573, 10.24], [-4.605, 4.494, 10.237], [-4.659, -0.899, 10.23], [-1.537, -0.896, 10.27], [-1.52, 4.456, 10.519], [-6.175, 1.761, 10.538], [-3.078, 1.775, 10.565], [-4.623, 4.887, 11.73], [-5.817, -3.699, 11.741], [-4.847, -1.109, 11.731], [-1.634, -0.924, 11.838], [-4.765, 3.206, 13.212], [-1.064, 2.483, 13.277], [-3.592, -0.351, 13.398], [-1.613, 6.143, 13.442], [-4.678, -2.692, 13.946], [-1.347, 0.178, 13.98], [-2.647, 4.065, 14.016], [-5.486, 1.152, 14.112], [-3.144, 1.795, 14.288], [-3.255, -0.855, 17.989], [-0.755, 2.082, 15.6], [-4.708, 3.555, 15.64], [-1.528, 6.276, 15.734], [-4.602, -2.562, 16.482], [-1.502, -0.094, 16.556], [-5.493, 1.408, 16.53], [-2.155, 3.957, 16.486], [-3.095, 1.802, 17.394], [-6.686, -0.999, 14.774], [-3.833, 6.287, 14.948], [-6.859, 3.219, 17.38], [-7.73, 0.966, 17.86], [-3.826, 5.467, 17.153], [-6.047, -0.76, 17.12], [-0.551, 2.682, 17.772], [-4.495, -2.758, 18.968], [-1.41, 0.115, 18.942], [-5.288, 1.282, 18.922], [-2.322, 3.929, 18.894], [-6.844, 3.015, 19.804], [-3.706, 5.814, 19.58], [-6.144, -1.021, 19.605], [-3.035, 1.712, 19.834]]}, "structure_relaxed_in_r2scan": {"lattice_angstrom": [[-1.538, 7.993, 0.0], [-6.153, -5.329, 0.0], [-3.083, -0.836, 35.674]], "species": ["H", "H", "H", "H", "H", "H", "H", "H", "H", "H", "H", "H", "La", "La", "La", "La", "C", "C", "C", "C", "C", "C", "C", "Si", "Si", "Si", "Si", "Si", "Si", "Si", "C", "C", "C", "C", "C", "C", "C", "Si", "Si", "Si", "Si", "Si", "Si", "Si", "C", "C", "C", "C", "C", "C", "C", "Si", "Si", "Si", "Si", "Si", "Si", "Si", "C", "C", "C", "C", "C", "C", "C", "Si", "Si", "Si", "Si", "Si", "Si", "Si", "C", "C", "C", "C", "C", "C", "C", "Si", "Si", "Si", "Si", "Si", "Si", "Si", "C", "C", "C", "C", "C", "C", "C", "Si", "Si", "Si", "Si", "Si", "Si", "Si", "C", "C", "C", "C", "C", "C", "C", "Si", "Si", "Si", "Si", "Si", "Si", "Si", "C", "C", "C", "C", "C", "C", "C", "Si", "Si", "Si", "Si", "Si", "Si", "Si", "C", "C", "C", "C", "C", "C", "C", "Si", "Si", "Si", "Si", "Si", "Si", "Si", "H", "H", "H", "H", "La", "La", "La", "La", "H", "H", "H", "H", "H", "H", "H", "H", "H", "La", "La", "La", "La", "H", "H", "H", "H", "H", "H", "H", "H", "H", "H", "H", "H", "La", "La", "La", "La"], "cartesian_positions_angstrom": [[-0.699, 0.416, -19.726], [-1.536, 4.543, -15.046], [-3.746, -2.195, -14.933], [-4.56, 1.719, -14.958], [-0.784, 0.315, -14.838], [-5.492, -0.81, -14.076], [-2.492, 2.573, -14.042], [-6.064, 3.578, -13.935], [-6.769, 1.146, -13.379], [-2.987, -0.069, -13.278], [-3.749, 4.56, -13.31], [-6.369, -2.888, -13.25], [-1.441, 4.387, -12.526], [-4.172, -2.215, -12.439], [-4.418, 2.148, -12.405], [-0.5, 0.149, -12.359], [-6.149, 3.551, -10.557], [-1.568, 6.202, -10.438], [-3.051, 3.527, -10.442], [-6.143, -1.745, -10.423], [-4.606, 0.882, -10.366], [-3.08, -1.772, -10.339], [-1.542, 0.886, -10.339], [-6.18, 1.757, -9.817], [-4.588, 4.422, -9.813], [-6.145, -3.516, -9.803], [-4.623, -0.856, -9.743], [-3.038, 1.765, -9.743], [-1.566, -0.918, -9.742], [-1.543, 4.441, -9.716], [-6.153, 1.788, -7.892], [-4.615, 4.428, -7.89], [-6.137, -3.553, -7.885], [-4.62, -0.884, -7.846], [-3.08, 1.778, -7.848], [-1.537, -0.891, -7.847], [-1.539, 4.434, -7.847], [-4.618, 2.666, -7.246], [-4.607, -2.667, -7.253], [-6.149, -5.328, -7.254], [-6.153, 0.012, -7.244], [-1.532, 2.65, -7.241], [-3.084, 5.325, -7.241], [-3.077, -0.0, -7.234], [-4.612, -2.665, -5.347], [-6.156, 0.002, -5.343], [-3.075, 0.0, -5.335], [-4.618, 2.663, -5.339], [0.004, 0.0, -5.347], [-1.53, 2.662, -5.341], [-3.082, 5.327, -5.341], [-6.147, -3.555, -4.726], [-1.54, 4.44, -4.727], [-4.615, -0.888, -4.728], [-6.154, 1.776, -4.725], [-1.536, -0.887, -4.727], [-3.076, 1.777, -4.727], [-4.618, 4.439, -4.725], [-6.153, -3.553, -2.831], [-1.538, 4.441, -2.831], [-4.615, -0.888, -2.831], [-6.153, 1.776, -2.831], [-1.538, -0.888, -2.831], [-3.077, 1.776, -2.831], [-4.615, 4.441, -2.831], [-1.538, 0.888, -2.204], [-3.077, 3.553, -2.204], [-6.153, -1.776, -2.204], [-1.538, 6.217, -2.204], [-3.077, -1.776, -2.204], [-4.615, 0.888, -2.204], [-6.153, 3.553, -2.204], [-1.538, 0.888, -0.317], [-3.077, 3.553, -0.317], [-6.153, -1.776, -0.317], [-1.538, 6.217, -0.317], [-3.077, -1.776, -0.317], [-4.615, 0.888, -0.317], [-6.153, 3.553, -0.317], [-4.615, -2.664, 0.314], [-6.153, 0.0, 0.314], [-3.077, 0.0, 0.314], [-4.615, 2.664, 0.314], [0.0, 0.0, 0.314], [-1.538, 2.664, 0.314], [-3.077, 5.329, 0.314], [-4.615, -2.664, 2.206], [-6.153, 0.0, 2.206], [-3.077, 0.0, 2.206], [-4.615, 2.664, 2.206], [0.0, 0.0, 2.206], [-1.538, 2.664, 2.206], [-3.077, 5.329, 2.206], [-1.538, 0.888, 2.831], [-3.077, 3.553, 2.831], [-6.153, -1.776, 2.831], [-1.538, 6.217, 2.831], [-3.077, -1.776, 2.831], [-4.615, 0.888, 2.831], [-6.153, 3.553, 2.831], [-1.545, 0.888, 4.728], [-3.068, 3.552, 4.727], [-6.154, -1.777, 4.728], [-1.542, 6.221, 4.732], [-3.082, -1.78, 4.73], [-4.614, 0.892, 4.726], [-6.156, 3.549, 4.728], [-6.161, -3.556, 5.338], [-1.534, 4.443, 5.351], [-4.618, -0.88, 5.344], [-6.152, 1.774, 5.352], [-1.545, -0.889, 5.346], [-3.079, 1.78, 5.353], [-4.609, 4.431, 5.34], [-4.618, -0.881, 7.24], [-4.61, 4.429, 7.236], [-1.542, 4.436, 7.252], [-6.167, -3.56, 7.231], [-6.152, 1.773, 7.25], [-1.545, -0.883, 7.246], [-3.074, 1.786, 7.26], [-4.62, -2.67, 7.801], [-3.07, 5.329, 7.859], [-7.684, 2.653, 7.858], [-6.17, 0.004, 7.888], [-3.082, 0.016, 7.871], [-1.542, 2.67, 7.902], [-4.618, 2.651, 7.898], [-4.625, -2.67, 9.672], [-3.07, 5.334, 9.765], [-7.681, 2.645, 9.757], [-6.171, 0.008, 9.788], [-3.095, 0.008, 9.798], [-1.543, 2.657, 9.834], [-4.612, 2.664, 9.822], [-6.135, -3.574, 10.254], [-4.626, 4.463, 10.252], [-4.649, -0.908, 10.25], [-1.541, -0.88, 10.295], [-1.541, 4.44, 10.569], [-6.146, 1.771, 10.572], [-3.083, 1.784, 10.585], [-4.763, 4.729, 11.727], [-5.845, -3.686, 11.757], [-4.75, -1.14, 11.738], [-1.558, -0.798, 11.837], [-4.601, 3.478, 13.595], [-0.941, 2.445, 13.529], [-3.762, -0.356, 13.604], [-1.544, 6.173, 13.518], [-4.639, -2.643, 14.273], [-1.44, 0.064, 14.305], [-2.369, 4.102, 14.435], [-5.425, 1.34, 14.399], [-3.076, 1.833, 14.454], [-3.916, -0.515, 18.463], [-0.793, 2.318, 15.879], [-4.609, 3.597, 16.015], [-1.565, 6.244, 15.879], [-4.643, -2.622, 16.822], [-1.427, 0.05, 16.824], [-5.387, 1.371, 16.856], [-2.286, 4.086, 16.885], [-3.069, 1.828, 17.546], [-6.085, -0.827, 13.6], [-3.868, 5.739, 13.47], [-6.838, 3.154, 17.518], [-7.835, 0.94, 18.163], [-3.882, 5.794, 17.402], [-6.154, -0.819, 17.454], [-0.598, 2.368, 18.296], [-4.521, -2.684, 19.345], [-1.516, 0.102, 19.217], [-5.372, 1.414, 19.234], [-2.322, 3.995, 19.243], [-6.887, 3.166, 20.05], [-3.766, 5.843, 19.935], [-6.103, -0.872, 19.982], [-3.078, 1.804, 20.086]]}}], "notes_on_the_results": {"notes": ["the search could add or remove atoms at the chemical potentials given, as if from a reservoir, and the interface energy includes what that gained; had the two crystals been their only source, with pure elements left over, the same cells would give 1.78 J/m², or less if those elements reacted in turn"]}, "run_times": ["structure search with the learned potential PET-MAD (179 atoms): 951 s on 16 vCPUs (AMD EPYC).", "r²SCAN relaxation in our DFT code (179 atoms): 345 s on 16 vCPUs (AMD EPYC).", "r²SCAN single point in our DFT code (179 atoms): 259 s on 16 vCPUs (AMD EPYC)."]}